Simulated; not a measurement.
{"material": "amorphous SiO₂/largely crystalline HfO₂ with an oxide layer of 50% Mo and 50% Pm", "family": "dipole layers between amorphous silica and largely crystalline hafnia", "design": {"dopant": "Mo", "codopant": "Pm", "share": 50}, "added_cations_1e14_per_cm2": {"Mo": 3.63, "Pm": 3.63}, "method": "Learned potentials made this structure. NEP89 quenched the two films, and PET-MAD relaxed them, and then, with every mass set to 25 u, melted the middle of the stack at 5000 K, held it at 3200 K for 4.5 ps, cooled it to 1400 K in 9 ps and then to 100 K, and relaxed it. r²SCAN in our DFT code at 500 eV (PAW, Γ point, dipole correction) then relaxed it for up to 12 steps, towards 0.12 eV/Å. Atoms tagged 0 stayed where the potentials put them, and those tagged 2 moved as one body. The undoped stacks' and crystalline oxides' values were calculated beforehand in our DFT code, with the same PAW files. A threshold shift is the vacuum step of a blank, which is the same stack with a layer of HfO₂, less this stack's. The learned potential is poor for open 4f shells, so it melted La in place of Pm, and only the DFT relaxation tells the two apart. There Pm is trivalent, with its 4f electrons held in the core, so their levels are left out of the gap.", "check_against_measurements": "This method missed its check: for six elements, differences between mean shifts were 0.32 V off, where 0.25 was allowed and predicting no change gives 0.44. That supports a large change's direction, and not its size. The other quantities are unchecked. No measured shift was compared for Mo. No measured shift was compared for Pm.", "limits": "There is no silicon channel, gate metal or fixed charge, and the layer was put at the interface by hand. The potentials have no explicit long-range electrostatics. PET-MAD's energies favour large dipoles more than r²SCAN's do, so it probably exaggerates differences between layers. The slab's free faces can set its gap. The melt's height is fixed by an assumed volume for each oxide, which the added thickness mostly repeats.", "note": "This is one small glass. Its step scatters from glass to glass by 0.6 to 1.2 V, depending on the layer, so only the mean of many is a prediction. A state's shares are as our DFT code divides it among the atoms, and another division would give other shares.", "caution": "Some of these results are doubtful; see the notes after them.", "zero_of_the_shifts": "The blank only adds HfO₂ to HfO₂, which should shift nothing, yet its vacuum step lies 0.26 ± 0.05 V from that of the stack with no layer, for an unknown cause. So the zero of these shifts is unsure by about that much, and those from the blank were mostly more negative than the measured ones.", "threshold_shift_of_all_cells_V": {"mean": -0.366, "standard_error": 0.074, "cells": 124, "mean_from_the_stack_with_no_layer": -0.095}, "r2SCAN": {"vacuum_step_hafnia_less_silica_eV": -2.414, "slab_gap_eV": 1.733, "highest_filled_state_shares": {"Si": 0.03, "O": 0.96, "Hf": 0.0, "Pm": 0.0, "Mo": 0.0}, "lowest_empty_state_shares": {"Si": 0.01, "O": 0.38, "Hf": 0.01, "Pm": 0.01, "Mo": 0.59}, "threshold_shift_V": 0.631, "largest_force_left_eV_per_angstrom": 0.088, "dopants": {"Mo": {"effective_coordination_number": 4.25, "oxygen_bond_angstrom": 1.815, "share_of_its_oxygens_on_Si": 0.11, "share_of_its_oxygens_on_Hf": 0.5}, "Pm": {"effective_coordination_number": 6.36, "oxygen_bond_angstrom": 2.406, "share_of_its_oxygens_on_Si": 0.45, "share_of_its_oxygens_on_Hf": 0.27}}, "Si_O_Si_bridges": 43, "oxygens_on_one_Si": 11, "O_O_bonds": 0}, "structure_from_the_learned_potentials": {"cell_angstrom": [10.5, 10.5, 30.0], "elements": "Si Si Si O O Si O Si O O O O O Si O Si O Si O O O Si O O Si O O O O O Si Si Si O Si Si O Si O O O O Si O Si O O O O O Si Si O O O Si Si O O O Si O O Si O O O O O O O O O O Hf O Hf Hf Hf O O Hf O O O O O O Hf Hf O Hf Hf O O Hf Hf O O Hf Hf Hf O O O Hf O Hf O Hf Hf O O O O O Hf O O Hf O O O O O O O O O O Hf O O O O O Hf O O Hf O O O Hf O Pm O Pm O O O O O Mo O O O O O O Mo O Pm O O O O Pm Mo Mo", "tags": "01111111100001010101110111110010001100111110011111000000000100001001011121112222112112211221212212122121211122121112112211112121121122212122222111111111111111111111111111", "positions_angstrom": [[6.223, 4.49, 6.491], [6.567, 4.572, 9.543], [8.471, 2.474, 10.748], [5.1, 4.686, 10.217], [10.306, 8.084, 13.035], [1.562, 5.887, 10.444], [0.905, 5.044, 9.249], [2.445, 4.986, 13.066], [1.432, 5.005, 11.801], [4.187, 0.811, 5.841], [7.568, 8.087, 5.942], [6.368, 3.982, 8.019], [7.666, 4.291, 5.743], [4.417, 5.914, 10.982], [9.73, 7.758, 7.424], [3.495, 0.176, 11.621], [4.166, 2.169, 8.035], [8.292, 1.005, 13.433], [9.373, 4.705, 7.678], [0.272, 0.1, 16.874], [4.266, 9.807, 12.703], [7.839, 4.701, 20.013], [4.89, 8.663, 6.296], [8.692, 5.552, 13.607], [9.326, 8.712, 11.946], [7.326, 5.996, 9.669], [8.143, 7.802, 11.282], [6.539, 9.301, 10.365], [3.679, 10.112, 8.134], [10.27, 10.38, 7.151], [7.284, 10.345, 9.354], [9.988, 9.17, 8.165], [6.169, 7.696, 6.751], [6.127, 0.39, 8.316], [6.811, 7.563, 9.997], [2.766, 1.962, 13.966], [9.416, 6.224, 5.394], [9.2, 7.764, 5.889], [9.738, 3.118, 9.956], [3.1, 6.251, 10.103], [1.124, 5.91, 21.239], [2.367, 9.696, 10.976], [1.12, 8.912, 10.375], [8.571, 9.499, 8.842], [10.389, 3.931, 8.69], [5.452, 7.19, 10.96], [7.955, 1.077, 10.139], [7.285, 3.517, 10.529], [0.912, 7.337, 10.68], [10.253, 9.584, 10.937], [9.216, 4.729, 6.048], [3.746, 9.859, 6.514], [6.428, 7.874, 8.375], [5.076, 3.48, 5.886], [2.205, 9.547, 5.974], [0.645, 10.102, 5.818], [0.906, 2.618, 6.148], [0.977, 9.071, 8.785], [0.717, 1.18, 5.346], [2.891, 1.439, 12.437], [3.995, 2.358, 6.415], [5.842, 6.102, 6.453], [2.51, 2.918, 6.022], [4.596, 0.791, 8.797], [4.373, 0.813, 10.392], [0.59, 2.769, 7.768], [10.373, 3.712, 5.472], [1.577, 1.167, 14.738], [10.183, 8.895, 5.123], [3.882, 5.493, 12.471], [7.795, 6.163, 16.456], [2.468, 3.555, 13.796], [9.685, 4.639, 23.055], [4.302, 8.628, 20.875], [7.796, 10.016, 19.316], [6.398, 3.938, 20.021], [0.936, 0.504, 23.348], [6.185, 8.412, 24.445], [2.681, 3.166, 24.447], [6.185, 9.886, 23.056], [2.73, 0.846, 19.18], [9.794, 1.869, 20.757], [6.185, 1.914, 22.862], [3.385, 8.54, 18.477], [6.104, 8.963, 19.086], [4.433, 1.869, 24.82], [0.935, 1.874, 24.82], [9.331, 1.021, 18.945], [6.019, 2.099, 20.81], [9.685, 3.168, 24.448], [2.686, 9.889, 23.062], [9.694, 7.595, 20.745], [6.182, 3.164, 24.447], [0.015, 7.645, 16.17], [0.935, 7.122, 24.821], [9.688, 8.416, 24.449], [4.405, 10.142, 19.407], [2.685, 1.916, 22.862], [3.686, 6.72, 16.626], [4.435, 0.502, 23.347], [4.433, 5.75, 23.341], [1.714, 6.582, 16.033], [6.188, 7.162, 22.858], [4.437, 0.764, 21.197], [7.931, 1.869, 24.818], [9.393, 6.75, 17.592], [2.731, 3.574, 18.797], [2.564, 2.105, 20.687], [7.936, 7.119, 24.814], [0.934, 5.755, 23.344], [6.056, 7.492, 20.636], [0.931, 4.316, 24.874], [7.826, 5.995, 21.038], [0.932, 8.489, 20.619], [7.877, 0.869, 21.111], [4.433, 4.31, 24.868], [2.617, 7.449, 20.791], [9.051, 8.38, 18.7], [9.691, 1.918, 22.864], [2.686, 8.414, 24.447], [6.49, 4.605, 15.237], [5.29, 4.055, 17.601], [2.404, 8.701, 15.71], [0.845, 3.2, 20.435], [7.933, 4.312, 24.87], [2.77, 6.101, 19.267], [9.687, 9.889, 23.06], [6.058, 6.657, 13.562], [7.875, 0.062, 17.203], [6.184, 4.636, 23.055], [4.449, 4.84, 19.517], [7.915, 8.632, 20.917], [4.436, 7.117, 24.814], [2.684, 7.166, 22.86], [9.696, 7.168, 22.861], [4.442, 6.029, 21.242], [7.934, 5.751, 23.343], [8.64, 10.018, 12.794], [2.682, 4.638, 23.059], [7.935, 0.5, 23.347], [4.437, 9.559, 24.872], [7.934, 9.561, 24.873], [0.937, 9.564, 24.877], [1.163, 4.905, 19.379], [4.123, 0.01, 17.213], [5.916, 0.888, 15.961], [8.785, 3.569, 20.594], [2.309, 1.745, 17.047], [6.733, 0.847, 13.788], [4.262, 3.253, 20.858], [1.912, 5.976, 14.239], [6.054, 0.992, 19.143], [8.014, 8.105, 14.591], [3.902, 8.54, 16.706], [5.382, 8.837, 15.772], [0.946, 0.818, 21.283], [10.301, 2.676, 17.17], [9.969, 6.108, 19.427], [9.108, 1.051, 14.902], [8.729, 2.146, 12.353], [6.886, 4.344, 16.927], [8.108, 4.948, 18.398], [0.258, 9.555, 14.616], [7.584, 2.712, 16.804], [0.709, 5.45, 17.351], [3.963, 1.891, 15.096], [5.79, 6.304, 19.101], [6.225, 8.917, 12.865], [9.395, 1.191, 16.946], [7.525, 6.404, 14.49]]}, "structure_after_r2SCAN": {"cell_angstrom": [10.5, 10.5, 30.0], "elements": "Si Si Si O O Si O Si O O O O O Si O Si O Si O O O Si O O Si O O O O O Si Si Si O Si Si O Si O O O O Si O Si O O O O O Si Si O O O Si Si O O O Si O O Si O O O O O O O O O O Hf O Hf Hf Hf O O Hf O O O O O O Hf Hf O Hf Hf O O Hf Hf O O Hf Hf Hf O O O Hf O Hf O Hf Hf O O O O O Hf O O Hf O O O O O O O O O O Hf O O O O O Hf O O Hf O O O Hf O Pm O Pm O O O O O Mo O O O O O O Mo O Pm O O O O Pm Mo Mo", "tags": "01111111100001010101110111110010001100111110011111000000000100001001011121112222112112211221212212122121211122121112112211112121121122212122222111111111111111111111111111", "positions_angstrom": [[6.223, 4.49, 6.491], [6.546, 4.585, 9.534], [8.446, 2.497, 10.728], [5.072, 4.723, 10.188], [10.316, 8.089, 13.033], [1.543, 5.897, 10.378], [0.929, 5.054, 9.17], [2.375, 4.951, 12.969], [1.396, 4.958, 11.691], [4.187, 0.811, 5.841], [7.568, 8.087, 5.942], [6.368, 3.982, 8.019], [7.666, 4.291, 5.743], [4.384, 5.946, 10.954], [9.73, 7.758, 7.424], [3.512, 0.121, 11.604], [4.166, 2.169, 8.035], [8.227, 0.987, 13.376], [9.373, 4.705, 7.678], [0.162, 0.096, 16.792], [4.305, 9.794, 12.698], [7.563, 4.697, 19.789], [4.89, 8.663, 6.296], [8.589, 5.506, 13.328], [9.336, 8.692, 11.932], [7.314, 6.002, 9.685], [8.122, 7.812, 11.294], [6.55, 9.316, 10.374], [3.679, 10.112, 8.134], [10.27, 10.38, 7.151], [7.289, 10.354, 9.345], [9.988, 9.17, 8.165], [6.169, 7.696, 6.751], [6.127, 0.39, 8.316], [6.791, 7.568, 9.98], [2.664, 1.939, 13.883], [9.416, 6.224, 5.394], [9.2, 7.764, 5.889], [9.728, 3.149, 9.968], [3.076, 6.314, 10.079], [0.865, 5.878, 20.999], [2.392, 9.621, 10.98], [1.118, 8.894, 10.368], [8.571, 9.499, 8.842], [10.389, 3.931, 8.69], [5.416, 7.229, 10.928], [7.962, 1.092, 10.117], [7.246, 3.522, 10.524], [0.85, 7.321, 10.654], [10.261, 9.585, 10.94], [9.216, 4.729, 6.048], [3.746, 9.859, 6.514], [6.428, 7.874, 8.375], [5.076, 3.48, 5.886], [2.205, 9.547, 5.974], [0.645, 10.102, 5.818], [0.906, 2.618, 6.148], [0.977, 9.071, 8.785], [0.717, 1.18, 5.346], [2.852, 1.384, 12.384], [3.995, 2.358, 6.415], [5.842, 6.102, 6.453], [2.51, 2.918, 6.022], [4.596, 0.791, 8.797], [4.376, 0.795, 10.389], [0.59, 2.769, 7.768], [10.373, 3.712, 5.472], [1.462, 1.133, 14.637], [10.183, 8.895, 5.123], [3.823, 5.472, 12.422], [7.689, 6.077, 16.199], [2.364, 3.526, 13.706], [9.415, 4.638, 22.828], [4.021, 8.612, 20.63], [7.546, 10.004, 19.108], [6.125, 3.941, 19.846], [0.666, 0.503, 23.121], [5.914, 8.411, 24.218], [2.41, 3.164, 24.22], [5.914, 9.885, 22.828], [2.466, 0.82, 18.961], [9.533, 1.892, 20.554], [5.914, 1.912, 22.635], [3.131, 8.564, 18.194], [5.858, 8.956, 18.879], [4.162, 1.868, 24.593], [0.664, 1.873, 24.593], [9.101, 0.988, 18.784], [5.752, 2.082, 20.579], [9.414, 3.166, 24.22], [2.416, 9.888, 22.834], [9.442, 7.574, 20.504], [5.911, 3.163, 24.22], [-0.1, 7.753, 16.04], [0.664, 7.121, 24.594], [9.417, 8.415, 24.222], [4.146, 10.129, 19.165], [2.415, 1.915, 22.634], [3.559, 6.766, 16.382], [4.164, 0.501, 23.12], [4.162, 5.749, 23.113], [1.569, 6.629, 15.851], [5.917, 7.161, 22.631], [4.178, 0.757, 20.971], [7.66, 1.868, 24.591], [9.213, 6.786, 17.347], [2.492, 3.559, 18.471], [2.296, 2.077, 20.454], [7.665, 7.118, 24.587], [0.664, 5.754, 23.117], [5.793, 7.496, 20.418], [0.66, 4.315, 24.646], [7.578, 5.992, 20.809], [0.679, 8.466, 20.412], [7.608, 0.875, 20.903], [4.163, 4.309, 24.641], [2.356, 7.414, 20.561], [8.805, 8.371, 18.5], [9.42, 1.917, 22.636], [2.415, 8.413, 24.22], [6.383, 4.558, 14.957], [5.117, 4.115, 17.349], [2.259, 8.751, 15.426], [0.598, 3.177, 20.153], [7.662, 4.31, 24.642], [2.514, 6.085, 19.014], [9.417, 9.888, 22.833], [5.955, 6.684, 13.38], [7.709, 0.054, 17.0], [5.913, 4.635, 22.828], [4.207, 4.832, 19.25], [7.668, 8.637, 20.711], [4.166, 7.116, 24.586], [2.413, 7.164, 22.633], [9.425, 7.167, 22.634], [4.166, 6.011, 21.012], [7.663, 5.75, 23.115], [8.633, 10.002, 12.783], [2.411, 4.637, 22.831], [7.664, 0.499, 23.12], [4.166, 9.558, 24.645], [7.663, 9.56, 24.646], [0.666, 9.563, 24.65], [0.914, 4.88, 19.09], [3.95, 0.048, 17.028], [5.752, 0.843, 15.819], [8.533, 3.58, 20.361], [2.182, 1.72, 16.866], [6.68, 0.77, 13.743], [3.982, 3.238, 20.58], [1.794, 5.952, 14.11], [5.812, 0.989, 18.911], [7.942, 8.036, 14.444], [3.74, 8.582, 16.436], [5.243, 8.957, 15.545], [0.68, 0.824, 21.067], [10.156, 2.664, 17.076], [9.748, 6.107, 19.167], [9.071, 1.056, 14.826], [8.663, 2.153, 12.338], [6.725, 4.306, 16.66], [7.836, 4.934, 18.187], [0.13, 9.608, 14.555], [7.374, 2.648, 16.591], [0.489, 5.484, 17.092], [3.824, 1.901, 15.053], [5.542, 6.314, 18.899], [6.259, 8.914, 12.761], [9.274, 1.163, 16.826], [7.438, 6.342, 14.242]]}, "notes_on_the_results": {"known_limit": "Where our DFT code holds a lanthanide's 4f shell in the core, it uses pslibrary's PAW files with an added f projector. That projector was set by agreement with VASP, so a repeat in VASP isn't wholly independent. "}, "run_times": ["melt and quench of 2 cells with the learned potential PET-MAD, 64 runs (170 atoms): 2,472 to 7,018 s each on 4 vCPUs (AMD EPYC, Intel Xeon).", "r²SCAN relaxation in our DFT code, 126 runs (170 atoms): 130 to 1,284 s each on 16 vCPUs (AMD EPYC, Intel Xeon).", "HSE06 single point in our DFT code, 4 runs (170 atoms): 498 to 1,972 s each on 16 vCPUs (AMD EPYC, Intel Xeon)."]}